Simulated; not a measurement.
{"formula": "Sr2RhIr3Sb4", "space_group": "P-4m2", "property": "magnetic moments under pressure", "method": {"name": "r²SCAN, from cells of slightly less and more volume with the shape and atoms relaxed, at 0 K", "program": "dft", "known_error": "In our tests of r²SCAN on three strongly magnetic metals, the net moment's fall with pressure was within 12% of the measured one in two of them, but three times too small in YFe₂, and in 29 crystals whose d ln m/d ln V was 1 or more, another meta-GGA found no magnetic order in half, and typically differed by a factor of two in the rest."}, "notes": ["The values leave out spin–orbit coupling.", "The remaining notes are on the crystal's structure and ground state.", "The magnetic orders were compared without spin–orbit coupling, which is strong on Rh, and can change which is lowest."], "caution": "Some of these results are doubtful; see the notes after them.", "structure": {"cell": {"a": 4.585, "c": 10.54}, "sites": [["Sr", "2g", 0, 0.5, 0.2495], ["Rh", "1a", 0, 0, 0], ["Ir", "1b", 0.5, 0.5, 0], ["Ir", "2g", 0, 0.5, 0.6221], ["Sb", "1c", 0.5, 0.5, 0.5], ["Sb", "1d", 0, 0, 0.5], ["Sb", "2g", 0, 0.5, 0.871]], "relaxed_in": "r²SCAN", "starting_structure": "a calculated one from the Alexandria database"}, "values": {"log_moment_slope_with_log_volume": 4.41, "hydrostatic_bulk_modulus_GPa": 114}, "ground_state": {"method": "r²SCAN", "program": "dft", "energy_above_hull_meV_per_atom": 2, "magnetic_order": "ferromagnetic", "kind_of_order_is_decided_in_this_method": false}, "notes_on_the_results": {"notes": ["With 2% less and more volume (steps of 0.02 in ln V), and the shape and atoms relaxed, in the same magnetic order, the pressure changes by +2.39 and −2.17 GPa, which is a bulk modulus of 114 GPa. Each 1% of volume changes a by 0.41% and c by 0.18%.", "The integral of the spin density's size, which is 0.07 μB per atom, changes by −9.20% when squeezed and by +8.45% when stretched, so d ln m/d ln V is 4.41. The net moment changes by −0.061 and +0.055 μB per formula unit.", "Its elastic constants didn't settle whether the structure is mechanically stable, and these results are for it with its symmetry kept.", "The remaining notes are on the crystal's structure and ground state.", "The magnetic order is undecided, since the lowest states are too close to rank with confidence. DFT often gives a metal weak moments that the real one lacks, so this one's may not be real."]}, "run_times": {"this_property": ["r²SCAN relaxation in a fixed cell, 5 runs (10 atoms, 384 k-points, spin-polarised): from 22 s (1 step) to 45 s (4 steps) on 16 vCPUs (AMD EPYC), summing to 3.0 min."]}}